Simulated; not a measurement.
{"step": "CHNH* → CH* + NH*", "face": "Al₃Sc(111)", "about": "Part of a network of reactions for the thermal atomic layer deposition of Al3Sc on itself. The slab was cut from the crystal at rev-vdW-DF2's lattice (a = 4.094 Å), and is 7.3 Å thick, with its lowest 50% of atoms held and Al and Sc outermost. In rev-vdW-DF2 it had the lowest surface energy of 9 endings of 5 low-index faces that aren't polar, each in its smallest cell, at chemical potentials midway between those of the film's equilibria with its two neighbouring solids. In rev-vdW-DF2's tests of this slab with Cl, CO and an adatom, a finer k-mesh than the energies' moved an energy of adsorption by up to 0.03 eV (2.3%), a wider cell (where the site was the same) by 0.04 eV (2.8%), and more held layers by 0.11 eV (7.6%), where the percentages are of those energies' mean size.", "method": "Plane-wave PAW DFT in our DFT code. rev-vdW-DF2 made the structures and vibrations, from starts that learned potentials proposed, and r²SCAN+rVV10, optB88-vdW and RPBE are single points on those structures. optB88-vdW is close kin to rev-vdW-DF2, so their agreement shows little, and RPBE has no dispersion, so it binds large fragments too weakly. A star marks what is adsorbed. Each fragment is alone in its cell on a clean face, where a film that grows is crowded and rough. Energies are electronic, with no zero-point energy unless they say so. The slab is Al48Sc16, with its lowest 32 atoms held, in a cell of 1.16 nm² by 22.5 Å, with a dipole correction. Its k-mesh is 2×2 shifted for structures and 3×3 shifted for energies, which are extrapolated from a Gaussian smearing of 0.2 eV. Each energy had a search for lower electronic states. rev-vdW-DF2's also tested for a magnet, and the other methods have spin only where it found one. Wavenumbers are with the slab held still, so by the reduced mass the stretch of a bond to one of its atoms is too low, by up to about half where that atom is much the lighter. Reactants and products are each at their lowest found, and apart, from runs that aren't among those timed here. Atoms count as bonded within 1.22 times the sum of their covalent radii plus 0.1 Å, and hollows of different stacking aren't told apart.", "search": "The learned potential PET-MAD began 18 scans and 40 guesses with the bonds half made, and refined the lowest, which it also tried at 24 other places. Another learned potential climbed from 32 copies of the lowest tops. DFT tried 3 of the lowest paths, and a lower one may exist. Moves between sites and conformers are taken to be faster than the step. One calculator jumped between all these structures, which is the likely cause of any warning on its trajectory's energy.", "known_errors": ["Against 15 barriers of small molecules on Ru, Rh, Ir and NiAl, derived from measurements (three are those of functionals that match molecular beams, one of them RPBE), the mean absolute error was 0.41 eV (46% of the mean size) in rev-vdW-DF2, 0.50 (55%) in r²SCAN+rVV10, 0.35 (39%) in optB88-vdW and 0.16 (18%) in RPBE. On average rev-vdW-DF2 put the 7 from the gas 0.56 eV (77%) too low, the 5 splittings on the surface 0.29 eV (31%) too low and the 3 recombinations 0.28 eV (22%) too high. In rev-vdW-DF2, 29 differences between them of over 0.2 eV (0.87 on average) were 58% off, and 86% had the right sign. So rev-vdW-DF2 missed our pass mark (0.2 eV and 25%, with differences under 50% off and 85% right in sign). RPBE met it. Trends between faces are barely tested. No measured case had a halogen, a precursor or a large ligand, or was on Mo or a silicide.", "A random 162 steps were searched again on PET-MAD alone, about three times as hard and from another seed. In rev-vdW-DF2 its top was over 0.1 eV lower (about 14% of a typical barrier) in 24, and that much higher in 11. Only 10 of the lower ones were converged saddles that lead to the products, and those were at most 0.5 eV lower.", "As a test of the program alone, VASP made r²SCAN+rVV10 single points on the same structures for 1099 steps of smaller fragments without spin. Its barriers differed from our DFT code's by a mean 0.004 eV (0.6% of their mean size), and by at most 0.03."], "outcome": "The top is a saddle that was converged on DFT's forces, with a negative curvature along its mode. DFT relaxations from its two sides gave the structures before and after it. Those could stop at 0.05 eV/Å, so either may be a shelf and no true minimum.", "top_above_the_reactants_eV": {"rev-vdW-DF2": 0.75, "r²SCAN+rVV10": 0.73, "optB88-vdW": 0.68, "RPBE": 0.82, "range": "0.14 eV, 19% of their mean size (0.07 eV without RPBE)"}, "reaction_energy_eV": {"rev-vdW-DF2": -0.76, "r²SCAN+rVV10": -0.95, "optB88-vdW": -0.89, "RPBE": -0.63, "range": "0.32 eV, 40% of their mean size (0.19 eV without RPBE)", "signs": "agree"}, "rates": {"about": "By transition-state theory, at kT/h over the highest in free energy of the top and the two sides, with no tunnelling, diffusion or count of equivalent paths. Where two fragments meet, a constant is per site, and is to be multiplied by both coverages. The adsorbate's atoms vibrate harmonically on a rigid slab, with imaginary modes and those under 50 cm⁻¹ raised to that, which understates the entropy of what is loosely bound.", "°C": [200, 300, 400], "forward": {"rev-vdW-DF2_zero_point_change_to_the_top_eV": -0.1, "rev-vdW-DF2_prefactor_over_the_top_at_300_°C_per_s": "8.0e+12", "log10_rate_constant_per_s": {"rev-vdW-DF2": [5.9, 7.2, 8.1], "r²SCAN+rVV10": [6.1, 7.3, 8.2], "optB88-vdW": [6.6, 7.8, 8.6], "RPBE": [5.2, 6.6, 7.6], "range": [1.4, 1.2, 1.0], "range_without_RPBE": [0.7, 0.6, 0.5]}}, "backward": {"rev-vdW-DF2_zero_point_change_to_the_top_eV": 0.0, "rev-vdW-DF2_prefactor_over_the_top_at_300_°C_per_s": "6.6e+12", "log10_rate_constant_per_s": {"rev-vdW-DF2": [-3.3, -0.5, 1.5], "r²SCAN+rVV10": [-5.1, -2.0, 0.2], "optB88-vdW": [-3.9, -1.0, 1.1], "RPBE": [-2.7, 0.1, 2.0], "range": [2.4, 2.1, 1.8], "range_without_RPBE": [1.8, 1.5, 1.3]}}}, "in_rev-vdW-DF2": {"apart": {"CHNH*": "C to 1 Al and 1 Sc; N to 1 Al and 1 Sc", "CH*": "C to 3 Al and 1 Sc", "NH*": "N to 2 Al and 1 Sc"}, "along_the_path": {"before": {"eV_against_the_top_on_the_structures_mesh": -0.29, "parting_C1–N3_Å": 1.56, "bonded": "C to 2 Al and 1 Sc; N to 2 Al and 1 Sc"}, "top": {"eV_against_the_top_on_the_structures_mesh": 0.0, "parting_C1–N3_Å": 2.0, "bonded": "C to 2 Al and 1 Sc; N to 2 Al and 1 Sc"}, "after": {"eV_against_the_top_on_the_structures_mesh": -1.16, "parting_C1–N3_Å": 3.05, "bonded": "C to 2 Al and 1 Sc; N to 2 Al and 1 Sc"}}, "at_the_top": {"bonds_to_the_slab_Å": {"C1–Al(s)": [1.99, 2.06], "C1–Sc(s)": [2.35], "N3–Al(s)": [1.94, 1.99], "N3–Sc(s)": [2.33]}, "own_bonds_Å": {"C1–H2": 1.1, "N3–H4": 1.03}, "bader_charge_e": -2.56, "bader_charges_e": {"C1": -1.33, "H2": 0.04, "N3": -1.61, "H4": 0.36}, "work_function_eV": {"clean": 4.43, "with_it": 4.09}, "d_band_centre_of_the_bonded_atoms_when_clean_eV": 1.95, "largest_move_of_a_slab_atom_Å": 0.34, "wavenumbers_cm-1": "481i 260 396 418 435 480 619 696 880 914 2970 3321", "structure_Å": "C1 0.00 0.00 1.03; H2 0.05 -0.04 2.13; N3 -0.96 1.76 0.97; H4 -0.99 1.94 1.98; Sc(s) 1.79 -1.00 -0.10; Al(s) -1.12 -1.26 -0.04; Al(s) 0.73 1.58 -0.07; Sc(s) -0.97 3.82 -0.12; Al(s) -2.58 1.36 -0.02"}}, "run_times": ["a search for a fragment's poses with the learned potential PET-MAD (68 atoms): 157 s on 16 vCPUs (AMD EPYC).", "a search for a step's saddles with the learned potential PET-MAD (68 atoms): 462 s on 16 vCPUs (AMD EPYC).", "rev-vdW-DF2 search for a saddle and its ends in our DFT code, with the learned potential PET-MAD choosing the steps, 2 runs (68 atoms): 237 to 435 s each on 16 vCPUs (AMD EPYC).", "rev-vdW-DF2 relaxation of a slab in our DFT code (64 atoms): 17 s on 16 vCPUs (AMD EPYC).", "rev-vdW-DF2 single point on a slab in our DFT code, with a search for lower electronic states, 3 runs (64 to 68 atoms): 12 to 164 s each on 16 vCPUs (AMD EPYC).", "r²SCAN+rVV10 single point on a slab in our DFT code, with a search for lower electronic states, 2 runs (64 to 68 atoms): 69 to 89 s each on 16 vCPUs (AMD EPYC).", "optB88-vdW single point on a slab in our DFT code, with a search for lower electronic states, 2 runs (64 to 68 atoms): 25 to 29 s each on 16 vCPUs (AMD EPYC).", "RPBE single point on a slab in our DFT code, with a search for lower electronic states, 2 runs (64 to 68 atoms): 23 to 25 s each on 16 vCPUs (AMD EPYC).", "searches for saddles and their ends with a learned potential, and not DFT (68 atoms): 15 s on one shared H100.", "rev-vdW-DF2 force constants of an adsorbate by finite differences in our DFT code (68 atoms): 258 s on 16 vCPUs (AMD EPYC)."]}